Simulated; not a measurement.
{"formula": "BaFe2O4", "space_group": "P6_322", "property": "magnetic ordering temperature, exchange couplings and magnons", "method": {"name": "r²SCAN linear response, with a classical Monte Carlo", "program": "The DFT code and UppASD 6.0.2", "known_error": "On insulators it came within a fifth of the measured ordering temperature for 10 of 16 in our first test, but within a quarter for only 3 of 11 in a second, where it gave 0.5 to 5 times the measured one."}, "notes": ["The spins are turned slightly, with all the electrons free to relax, and the energy is mapped on E = −Σ J e·e over pairs of unit vectors, so a positive J favours parallel spins.", "The magnons are from linear spin-wave theory without anisotropy.", "The response is on a k-mesh of 108 points, with 152 empty bands and a smearing of 0.05 eV.", "The response leaves out the U with which the crystal was relaxed.", "The Curie–Weiss temperature is much rougher than an ordering temperature, and can have the wrong sign where couplings compete.", "A coupling's neighbours are the number of such pairs that an atom of its first site has, on average.", "With the same couplings, quantum spins S would have mean-field and Curie–Weiss temperatures (S + 1)/S times as large as these classical ones.", "For Cr, Mn, Fe and Ni, r²SCAN's couplings are about 1.1 to 1.7 times too strong (judging by Alaei et al., arXiv:2504.15764). Classical spins order too low, which partly hides that in the temperature.", "The remaining notes are on the crystal's structure and ground state.", "In our tests on oxides, the gap in r²SCAN with a U missed measured ones by 0.5 eV on average, and was about as often too wide as too narrow.", "r²SCAN+U can choose the wrong magnetic order, or give one to a crystal that really has none."], "caution": "The crystal's structure or ground state is in some doubt; see the notes after the results.", "structure": {"cell": {"a": 5.399, "c": 9.04}, "sites": [["Ba", "2b", 0, 0, 0.25], ["Fe", "4f", "1/3", "2/3", 0.0469], ["O", "2c", "1/3", "2/3", 0.25], ["O", "6g", 0.328, 0, 0]], "relaxed_in": "r²SCAN+U (U = 2.5 eV on Fe)", "starting_structure": "a calculated one from the Materials Project"}, "values": {"neel_temperature_K": 1070, "mean_field_temperature_K": 1670, "curie_weiss_temperature_K": -1540, "model_keeps_the_order": true, "magnon_bandwidth_meV": 192, "fastest_magnon_speed_km_per_s": 60, "mean_spins_with_what_they_induce_μB": {"Fe": 4.54}, "chief_couplings": [{"pair": "Fe–Fe", "distance_Å": 3.23, "neighbours": 3, "spins": "opposed", "J_meV": -91.9}, {"pair": "Fe–Fe", "distance_Å": 3.67, "neighbours": 1, "spins": "opposed", "J_meV": -138.0}, {"pair": "Fe–Fe", "distance_Å": 5.4, "neighbours": 6, "spins": "parallel", "J_meV": 2.2}]}, "measured": ["Measured on BaFe2O4 (Cmc21): Néel temperature 900 K.", "Measured on BaFe2O4 (orthorhombic, Cmc21): Néel temperature 880 K."], "ground_state": {"method": "r²SCAN+U", "program": "dft", "energy_above_hull_meV_per_atom": 31, "magnetic_order": "antiferromagnetic"}, "notes_on_the_results": {"notes": ["In this calculation it is an insulator.", "All of one atom's couplings add up to: Fe +431 meV. In such a sum each counts as positive where it favours this order. The model fades them out between 7 and 14 Å, and each sum is of the faded ones, though the chief couplings are given whole. In the model, parallel spins lie 415 meV per spin above this order, with the structure held.", "In the model this order is stable against every small turn, so no spiral, canting or other order lies lower.", "The remaining notes are on the crystal's structure and ground state.", "The crystal lies 31 meV per atom above another structure of this formula, one from the Materials Project in space group Cmc2_1."]}, "run_times": {"this_property": ["r²SCAN single point (14 atoms, 75 k-points, spin-polarised, light settings): 9 s on 4 vCPUs (AMD EPYC).", "r²SCAN single point with exchange couplings (14 atoms, 108 k-points, spin-polarised): 4.1 min on 16 vCPUs (AMD EPYC).", "UppASD, classical Heisenberg Monte Carlo temperature scan with the model's ground state and spin waves (4 spins and 388 couplings per cell, supercells of some thousands of spins): 20 s on 16 vCPUs (AMD EPYC).", "Together these used 71 vCPU-minutes."]}}